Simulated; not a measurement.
{"formula": "Ta3Nb2Au2", "space_group": "P-1", "property": "optical response and colour of a metal", "method": {"name": "r²SCAN", "program": "dft", "known_error": "In our tests on 21 metals, its reflectance near 633 nm missed the measured one by 4 percentage points in the median, but by 19 to 28 in copper, TiN and AuAl₂, and in an earlier test by 38 in VN."}, "notes": ["The spectrum is that of independent particles, without local fields or spin–orbit coupling. The free electrons' damping isn't calculated, but taken as 0.1 eV. The transitions between bands are smeared by 0.1 eV, and their lifetimes, which would smooth peaks and dips, are left out.", "A reflectance is a flat surface's at normal incidence, and the colour is that of its mirror reflection in daylight. They and ε are means over polarisations. The film is free-standing and has that mean ε, and the sunlight is AM1.5G. The sphere is far smaller than the wavelength, and a value for a range is a mean over photon energy.", "r²SCAN puts the filled d bands of Au too high, so any transitions from them begin too low, in a true metal by some tenths of an eV.", "The lowest plasmon is taken as the first energy at which ε₁ rises through zero with an ε₂ under 2, or under 5 if that zero is sharp. The strongest peak of energy loss can lie far higher. Over 8 eV ε₁ often grazes zero, so the plasmon can be many eV wide, and another zero could have counted. Its energy hasn't been tested against measurement."], "structure": {"cell": {"a": 2.786, "b": 7.127, "c": 7.262, "alpha": 118.64, "beta": 93.51, "gamma": 98.9}, "sites": [["Ta", "1a", 0, 0, 0], ["Ta", "2i", 0.2691, 0.7284, 0.149], ["Nb", "2i", 0.1439, 0.8528, 0.5739], ["Au", "2i", 0.4709, 0.5684, 0.7231]], "relaxed_in": "r²SCAN", "starting_structure": "a calculated one from the Alexandria database"}, "values": {"unscreened_plasma_energy_of_free_electrons_eV": 4.12, "least_unscreened_plasma_energy_over_polarisations_eV": 3.58, "polarisation_of_plasmon_and_onset": "in the direction in which the crystal conducts best", "lowest_plasmon_eV": 15.47, "interband_onset_eV": null, "reflectance_percent": {"450 nm": 54, "550 nm": 61, "633 nm": 65, "650 nm": 65}, "permittivity_at_633_nm": {"ε1": -8.2, "ε2": 27}, "interband_ε2": {"0.5 eV": 105, "0.75 eV": 77, "1 eV": 60, "1.25 eV": 46, "1.5 eV": 36, "2 eV": 26, "3 eV": 16, "5 eV": 11}, "plasmonic_quality_−ε1/ε2_at_633_nm": 0.3, "colour_CIELAB": {"L*": 83, "a*": 0, "b*": 6, "C*": 6}, "sunlight_absorbed_by_an_opaque_piece_percent": 34, "daylight_through_a_10_nm_film_percent": 18, "width_of_hyperbolic_range_eV": 0.0, "absorption_of_a_small_sphere_in_water_um2_per_um3": {"400 to 700 nm": 13, "700 to 1350 nm": 3.4}, "mean_interband_ε2_from_800_to_2500_nm": 62}, "ground_state": {"method": "r²SCAN", "program": "dft", "energy_above_hull_meV_per_atom": 96, "magnetic_order": "none"}, "notes_on_the_results": {"notes": ["The free electrons' plasma energy is 4.12 eV (4.9 at 6° from a, 3.7 at 18° from c and 3.6 at 14° from b). The plasmon is given for light polarised in the direction in which the crystal conducts best. With the transitions between bands, the lowest plasmon lies at 15.47 eV, where that polarisation's ε₁ rises through zero and ε₂, with the free electrons' part, is 1.5.", "For light polarised in the direction in which the crystal conducts best, the ε₂ of the transitions between bands is already over 1 at 0.3 eV, the lowest energy that is looked at, so no onset is given. A clear window, in which it stays under 1 just above the plasmon, is looked for only where the plasmon lies under 5 eV.", "At 633 nm, depending on the polarisation, the reflectance runs from 63 to 66%, a contrast of 4 points by the unrounded values.", "The absorption of a small sphere of it in water has no strong, clear peak between 0.5 and 5 eV, but rises to 46 μm² per μm³ by 5 eV. The sphere's plasmon needs ε₁ near −3.5 and a small ε₂.", "From 3.62 eV to 3.78 eV, ε₁ is negative for one polarisation and positive for another. But to count as hyperbolic it has to be larger in size than ε₂ in both, and no such range is 0.05 eV wide. Within that stretch it comes nearest at 3.68 eV, where ε is −1.7 + 17i nearly perpendicular to the bc plane and 0.12 + 14i at 55° from c."]}, "run_times": {"this_property": ["r²SCAN single point with independent-particle optics (7 atoms, 540 k-points, 270-point k-mesh for the optics, 116 bands, k·p interpolation between the k-points): 31 s on 16 vCPUs (AMD EPYC)."]}}